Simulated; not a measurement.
{"formula": "ZrTaV4", "space_group": "F-43m", "property": "relaxed structure and formation energy", "method": {"name": "r²SCAN", "program": "dft", "known_error": "On magnetic metals in our tests, it missed measured formation enthalpies by 0.08 eV per atom and volumes by 2% on average. Its competing phases and elements may have used any of our builds. Put on one zero, their energies agreed within 0.13 meV per atom in nine of ten, but about one magnetic run in fifty ended in another state."}, "notes": ["A learned potential took the relaxation's first steps, and DFT finished it. No distortion of lower symmetry was looked for, except any that an order of spins or orbitals brings, so the crystal may be unstable against one.", "The values with spin–orbit coupling rest on a further run, with no atom moved and the spins started along c. All the others leave it out.", "The hull is built from a list of measured and predicted phases of these elements, in the same method. Most of those were relaxed by a learned potential and then loosely by DFT, which in a few left the potential's cell as it was.", "In our tests the cohesive energies of 22 transition metals missed by 0.4 eV per atom on average, and a compound carries its elements' errors in proportion.", "The states at the Fermi level are averaged over about 0.1 eV.", "The formation energy is relative to ω-Zr (lower in r²SCAN than its usual form), bcc Ta and bcc V.", "Our list of phases has no other structure of this formula, so none was compared."], "caution": "Some of these results are doubtful; see the notes after them.", "structure": {"cell": {"a": 7.222}, "sites": [["Zr", "4a", 0, 0, 0], ["Ta", "4c", 0.25, 0.25, 0.25], ["V", "16e", 0.6248, 0.6248, 0.6248]], "relaxed_in": "r²SCAN", "before_relaxation": {"source": "a calculated one from the Alexandria database", "space_group": "F-43m", "cell": {"a": 7.245}, "sites": [["Zr", "4a", 0, 0, 0], ["Ta", "4c", 0.25, 0.25, 0.25], ["V", "16e", 0.625, 0.625, 0.625]]}}, "values": {"formation_energy_eV_per_atom": 0.009, "energy_above_hull_meV_per_atom": 77, "cohesive_energy_eV_per_atom": 5.38, "band_gap_eV": 0.0, "states_at_fermi_level_per_eV_per_atom": 1.38, "unenhanced_sommerfeld_coefficient_mJ_per_K2_per_mol_of_atoms": 3.24, "density_g_per_cm3": 8.39, "volume_Å3_per_atom": 15.7, "magnetic_order": "ferromagnetic", "kind_of_order_is_decided_in_this_method": true, "net_moment_μB_per_formula_unit": 1.85, "formation_energy_with_spin_orbit_eV_per_atom": 0.006, "band_gap_with_spin_orbit_eV": 0.0, "states_at_fermi_level_with_spin_orbit_per_eV_per_atom": 1.49, "dimensions_of_bonding": 3, "is_polar": false, "nearest_neighbours_Å": {"V–V": 2.55, "Ta–V": 2.99, "Zr–V": 2.99}, "neighbours": {"Zr": "12 V at 2.99 Å and 4 Ta at 3.13 Å", "Ta": "12 V at 2.99 Å and 4 Zr at 3.13 Å", "V": "6 V (3 at 2.55 and 3 at 2.56 Å), 3 Ta at 2.99 Å and 3 Zr at 2.99 Å [icosahedron]"}, "lowest_mixture_of_other_formulas": [{"formula": "TaV2", "space_group": "P6_3/mmc", "share_of_atoms": 0.5, "formation_energy_eV_per_atom": -0.136, "structure_is_by_analogy": true}, {"formula": "V", "share_of_atoms": 0.333}, {"formula": "Zr", "share_of_atoms": 0.167}], "energy_above_that_mixture_meV_per_atom": 77}, "notes_on_the_results": {"notes": ["The TaV₂ in the mixture lies 15 meV per atom below a measured form, which is in space group Fd-3m (COD 1527465).", "DFT often gives a metal weak moments that the real one lacks, so this one's may not be real."]}, "run_times": {"relaxation_and_ground_state": ["The learned potential PET-OMat, first guess at the structure, which DFT may not use (6 atoms): 9 s on 4 vCPUs (AMD EPYC).", "r²SCAN single point, 12 runs: from 4 s (6 atoms, 7×7×7 k-mesh, light settings) to 2.0 min (12 atoms, 216 k-points, spin-polarised, light settings) on 4 vCPUs (Intel Xeon), summing to 8.5 min.", "r²SCAN single point (12 atoms, 216 k-points, spin-polarised, light settings): 16 s on 16 vCPUs (AMD EPYC).", "r²SCAN relaxation, 2 runs (6 atoms, 432 k-points): 12 s (5 steps) and 21 s (spin-polarised, 4 steps) on 4 vCPUs (Intel Xeon).", "r²SCAN single point with band energies (6 atoms, 1,024 k-points, bands at 96 k-points, spin-polarised): 32 s on 4 vCPUs (Intel Xeon).", "r²SCAN single point with density of states (6 atoms, 6×6×6 k-mesh, 12×12×12 k-mesh for the density of states, spin-polarised): 23 s on 4 vCPUs (Intel Xeon).", "r²SCAN+SOC single point with density of states (6 atoms, 6×6×6 k-mesh, 12×12×12 k-mesh for the density of states): 19 s on 16 vCPUs (AMD EPYC).", "Together these used 50 vCPU-minutes."]}}